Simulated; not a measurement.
{"step": "Ru(C6H6)(chd)* → Ru(cyclo[CH2CHCHCHCHCH])(C6H6)* + H*", "covered_by": "CO*, 12 in the cell, or 7.5 a nm²", "abbreviations": {"chd": "1,3-cyclohexadiene, C6H8", "C6H6": "benzene, C6H6"}, "face": "Ru(0001)", "about": "Part of a network of reactions for the thermal atomic layer deposition of Ru on itself. The slab was cut from the crystal at rev-vdW-DF2's lattice (a = 2.711, c = 4.276 Å), and is 6.4 Å thick, with its lowest 50% of atoms held. In rev-vdW-DF2's tests of this slab with Cl, CO and an adatom, a finer k-mesh than the energies' moved an energy of adsorption by up to 0.01 eV (0.5%), a wider cell (where the site was the same) by 0.01 eV (0.6%), and more held layers by 0.07 eV (3.3%), where the percentages are of those energies' mean size.", "method": "Plane-wave PAW DFT in our DFT code. rev-vdW-DF2 made the structures and vibrations, from starts that learned potentials proposed, and r²SCAN+rVV10, optB88-vdW and RPBE are single points on those structures. optB88-vdW is close kin to rev-vdW-DF2, so their agreement shows little. RPBE has no dispersion, so it binds large fragments too weakly, to the slab and to each other. A star marks what is adsorbed. Energies are electronic, with no zero-point energy unless they say so. PET-MAD ran with D3 dispersion. The slab is Ru100, with its lowest 50 atoms held, in a cell of 1.59 nm² by 27.5 Å, with a dipole correction. Its k-mesh is 2×2 shifted for structures and 3×3 shifted for energies, which are extrapolated from a Gaussian smearing of 0.2 eV. Each energy had a search for lower electronic states. rev-vdW-DF2's also tested for a magnet, and the other methods have spin only where it found one. In a bond or a structure the slab's atoms are marked (s) and the layer's (l), and z is from the slab's highest atom under the layer alone. Atoms count as bonded within 1.22 times the sum of their covalent radii plus 0.1 Å, and hollows of different stacking aren't told apart. Wavenumbers are with the slab held still, so by the reduced mass the stretch of a bond to one of its atoms is too low, by up to about half where that atom is much the lighter. The layer is held still too, so the stretch of a heavy atom's bond to one of its light atoms can be several times too low. The layer's copies are spectators, and whatever the equation names is added to them. Every structure has that same count, which stay whole on the slab but are arranged anew, and its energy is taken against the layer alone, as its own search arranged it, which needn't be the lowest way. What is added can squeeze the spectators into the rest of a small cell, which can cost more than on a wide face at this coverage. Only a metal atom that is added, bare or in a complex, may bond to spectators, and not if one of its ligands is their like. Any other bond to one counts as another species, and so as another step. Whether such a layer would form, or last at a process's temperature, isn't tested here. Each reactant and product is at its lowest found, in a cell of its own with the whole layer. But Ru(C6H6)(chd)* was sought by landing the free molecule, so a lower form may lie behind a barrier. A path may pass through such a form, and the values still count from the given one.", "the_layer_alone_in_rev-vdW-DF2": {"copies_by_their_bonds": {"C to 1 Ru": 9, "C to 3 Ru": 3}}, "search": "The learned potential PET-MAD began 18 scans and 40 guesses with the bonds half made, tried tops in 112 further arrangements of the spectators, and refined the lowest. DFT tried 3 of its lowest paths, and a lower one may exist. Moves between sites, of the spectators too, are taken to be faster than the step.", "known_errors": ["Against 15 barriers of small molecules on Ru, Rh, Ir and NiAl, derived from measurements (three are those of functionals that match molecular beams, one of them RPBE), the mean absolute error was 0.41 eV (46% of the mean size) in rev-vdW-DF2, 0.50 (55%) in r²SCAN+rVV10, 0.35 (39%) in optB88-vdW and 0.16 (18%) in RPBE. On average rev-vdW-DF2 put the 7 from the gas 0.56 eV (77%) too low, the 5 splittings on the surface 0.29 eV (31%) too low and the 3 recombinations 0.28 eV (22%) too high. In rev-vdW-DF2, 29 differences between them of over 0.2 eV (0.87 on average) were 58% off, and 86% had the right sign. So rev-vdW-DF2 missed our pass mark (0.2 eV and 25%, with differences under 50% off and 85% right in sign). RPBE met it. Trends between faces are barely tested. No measured case had a halogen, a precursor or a large ligand, or was on Mo or a silicide.", "In all 26 whole reactions that were checked against tabulated enthalpies (of metal halides, carbonyls and RuO₄), all four methods put the way from the gaseous precursor to the film too far uphill, by a mean 1.6 to 1.9 eV a molecule (47% to 57% of the mean size). Their spread doesn't show this error, and how it's shared among the steps is unknown.", "That check is of clean faces. Among spectators only two values were checked, water's binding among O on Ru and CO's barrier to burning among O on Rh (with 0.44 of a layer, against the measured 0.5), and the mean absolute error was 0.18 eV (20% of the mean size) in rev-vdW-DF2, 0.33 (37%) in r²SCAN+rVV10, 0.18 (21%) in optB88-vdW and 0.27 (30%) in RPBE. These are too few for a pass.", "A lower arrangement may exist. A fragment that is no step's reactant has seldom had such a start.", "Of 161 random states and tops on covered faces, a search twice as long from another seed found one lower by over 0.1 eV for 29 (18%), by 1.12 eV at most, and only a higher one for 25. It found one for 1 of the 2 that had none.", "In 14 random cases with no spin in the narrower cells, VASP's r²SCAN+rVV10 gave the saddles' heights over their two ends within 0.008 eV of this program's on average (1.0% of their mean size), and 0.04 eV at worst."], "outcome": "The top is a saddle that was converged on DFT's forces, with a negative curvature along its mode. DFT relaxations from its two sides gave the structures before and after it. Those could stop at 0.05 eV/Å, so either may be a shelf and no true minimum.", "top_above_the_reactants_eV": {"covered": {"rev-vdW-DF2": 1.01, "r²SCAN+rVV10": 1.16, "optB88-vdW": 0.76, "RPBE": 0.0, "range": "1.16 eV, 158% of their mean size (0.40 eV without RPBE)"}, "clean": {"r²SCAN+rVV10": 1.35, "optB88-vdW": 1.15, "RPBE": 0.96}}, "top_above_the_free_molecule_eV": {"covered": {"rev-vdW-DF2": -1.02, "r²SCAN+rVV10": -1.15, "optB88-vdW": -1.0, "RPBE": 1.35, "range": "2.50 eV, 221% of their mean size (0.15 eV without RPBE)", "signs": "differ, but only by RPBE's"}, "clean": {"r²SCAN+rVV10": -0.8, "RPBE": 1.16}}, "rise_of_the_top_from_the_clean_face_eV": {"r²SCAN+rVV10": -0.35, "optB88-vdW": -0.5, "RPBE": 0.19, "signs": "differ, but only by RPBE's"}, "rates": {"about": "By transition-state theory, at kT/h over the highest in free energy of the top and the two sides, with no tunnelling, diffusion or count of equivalent paths. Where two fragments meet, a constant is per site, and is to be multiplied by both coverages. The adsorbate's atoms vibrate harmonically on a rigid slab, with imaginary modes and those under 50 cm⁻¹ raised to that, which understates the entropy of what is loosely bound. They leave out the layer's own vibrations and the entropy of its arrangements. The products apart have no energy here, so no rise to them is counted.", "°C": [200, 300, 400], "forward": {"rev-vdW-DF2_zero_point_change_to_the_top_eV": -0.12, "rev-vdW-DF2_prefactor_over_the_top_at_300_°C_per_s": "1.6e+13", "log10_rate_constant_per_s": {"rev-vdW-DF2": [3.6, 5.3, 6.5], "r²SCAN+rVV10": [2.0, 4.0, 5.4], "optB88-vdW": [6.3, 7.6, 8.4], "RPBE": [13.0, 13.1, 13.1], "range": [11.0, 9.1, 7.7], "range_without_RPBE": [4.3, 3.6, 3.0]}}, "from_the_gas": {"about": "Of an ideal gas that is trapped at every collision, and then either leaves or takes this step, on 15 sites a nm². It assumes a free way to where the path begins, which may be a ready hole in the layer, so the real chance may be orders of magnitude lower.", "collisions_per_site_and_s_at_10_Pa": [5000.0, 4600.0, 4200.0], "log10_chance_per_collision_if_the_way_in_is_free": {"rev-vdW-DF2": [0.0, 0.0, 0.0], "r²SCAN+rVV10": [0.0, 0.0, 0.0], "optB88-vdW": [0.0, 0.0, 0.0], "RPBE": [-20.1, -17.4, -15.4], "range": [20.1, 17.4, 15.4], "range_without_RPBE": [0.0, 0.0, 0.0]}}}, "in_rev-vdW-DF2": {"apart": {"Ru(C6H6)(chd)*": "C to 1 Ru (×5)", "H*": "H to 3 Ru"}, "along_the_path": {"before": {"eV_against_the_top_on_the_structures_mesh": -0.12, "parting_C11–H13_Å": 1.19, "bonded": "H to 1 Ru"}, "top": {"eV_against_the_top_on_the_structures_mesh": 0.0, "parting_C11–H13_Å": 1.44, "bonded": "H to 1 Ru"}, "after": {"eV_against_the_top_on_the_structures_mesh": -0.92, "parting_C11–H13_Å": 2.91, "bonded": "H to 3 Ru"}}, "at_the_top": {"bonds_to_the_slab_Å": {"H13–Ru(s)": [1.83]}, "own_bonds_Å": {"Ru1–C2": 2.17, "Ru1–C4": 2.17, "C2–C4": 1.43, "Ru1–C6": 2.22, "C4–C6": 1.42, "C6–C8": 1.5, "C8–C11": 1.53, "Ru1–C14": 2.16, "C2–C14": 1.43, "C11–C14": 1.45, "Ru1–C16": 2.22, "Ru1–C18": 2.23, "C16–C18": 1.43, "Ru1–C20": 2.25, "C18–C20": 1.42, "Ru1–C22": 2.23, "C20–C22": 1.42, "Ru1–C24": 2.23, "C22–C24": 1.42, "Ru1–C26": 2.22, "C16–C26": 1.42, "C24–C26": 1.42}, "bader_charge_e": 0.72, "bader_charges_e": {"Ru1": 0.68, "C2": -0.07, "C4": -0.07, "C6": -0.09, "C8": 0.08, "C11": -0.07, "C14": -0.11, "C16": -0.08, "C18": -0.07, "C20": -0.07, "C22": -0.07, "C24": -0.06, "C26": -0.07}, "work_function_eV": {"the_layer_alone": 6.45, "with_it": 4.5}, "wavenumbers_cm-1": "678i 19 39 45 54 56 74 105 145 156 222 299 342 346 353 367 402 413 431 441 535 563 572 601 603 625 641 713 796 807 847 867 874 879 894 918 929 931 935 960 963 969 994 997 1000 1005 1016 1081 1122 1124 1132 1132 1142 1179 1282 1291 1305 1318 1361 1370 1403 1424 1425 1428 1437 1463 1484 1490 2894 2967 3002 3058 3065 3090 3092 3098 3102 3107 3111 3112 3120", "to_the_nearest_spectators_Å": ["H12–O(l) 2.30", "H23–O(l) 2.60", "H9–C(l) 2.60"], "structure_Å": "Ru1 0.00 0.00 5.14; C2 1.39 0.82 3.68; H3 1.56 1.89 3.57; C4 2.11 0.04 4.63; H5 2.84 0.52 5.28; C6 1.75 -1.33 4.79; H7 2.17 -1.87 5.63; C8 1.28 -2.12 3.60; H9 2.10 -2.37 2.90; H10 0.84 -3.08 3.91; C11 0.21 -1.27 2.91; H12 -0.81 -1.67 2.91; H13 0.36 -1.56 1.52; C14 0.31 0.17 3.01; H15 -0.41 0.79 2.45; C16 -0.31 -0.08 7.33; H17 0.41 -0.44 8.08; C18 -1.21 -1.00 6.72; H19 -1.19 -2.06 7.00; C20 -2.10 -0.55 5.71; H21 -2.75 -1.26 5.19; C22 -2.07 0.81 5.30; H23 -2.70 1.14 4.48; C24 -1.18 1.73 5.92; H25 -1.14 2.76 5.56; C26 -0.29 1.28 6.93; H27 0.43 1.97 7.37; Ru(s) 1.21 -1.43 -0.10; O(l) -2.73 -0.46 2.53; O(l) -3.45 3.11 2.96; C(l) 4.26 -1.38 1.83"}}, "notes": ["In RPBE the reactant lies above the free molecule at this structure, so barriers and rates from that state mean little there."], "doubts": ["The barrier to getting through the layer from the gas has no estimate here, and may be what limits this step."], "run_times": ["a search for a fragment's layers with the learned potential PET-MAD (162 atoms): 6,387 s on 16 vCPUs (Intel Xeon).", "anneals by molecular dynamics, and relaxations with a learned potential, and not DFT (124 atoms): 108 s on one shared H100.", "relaxations with a learned potential, and not DFT (124 atoms): 2 s on one shared H100.", "rev-vdW-DF2 relaxation of a slab in our DFT code, 4 runs (124 atoms): 232 to 694 s each on 16 vCPUs (AMD EPYC).", "rev-vdW-DF2 single point on a slab in our DFT code, with a search for lower electronic states, 3 runs (124 atoms): 91 to 3,045 s each on 16 vCPUs (AMD EPYC, Intel Xeon).", "a search for a fragment's poses with the learned potential PET-MAD (127 atoms): 364 s on 16 vCPUs (AMD EPYC).", "a search for a step's saddles with the learned potential PET-MAD, 2 runs (127 to 151 atoms): 2,531 to 3,549 s each on 16 vCPUs (AMD EPYC).", "a search for a fragment's poses among spectators with the learned potential PET-MAD (151 atoms): 559 s on 16 vCPUs (Intel Xeon).", "rev-vdW-DF2 search for a saddle and its ends in our DFT code, with the learned potential PET-MAD choosing the steps (151 atoms): 4,394 s on 16 vCPUs (AMD EPYC).", "r²SCAN+rVV10 single point on a slab in our DFT code, with a search for lower electronic states, 2 runs (124 to 151 atoms): 466 to 1,275 s each on 16 vCPUs (AMD EPYC, Intel Xeon).", "optB88-vdW single point on a slab in our DFT code, with a search for lower electronic states, 2 runs (124 to 151 atoms): 215 to 227 s each on 16 vCPUs (Intel Xeon).", "RPBE single point on a slab in our DFT code, with a search for lower electronic states, 2 runs (124 to 151 atoms): 128 to 228 s each on 16 vCPUs (AMD EPYC, Intel Xeon).", "a run of our DFT code that needed more memory (151 atoms): 1,213 s on 16 vCPUs (Intel Xeon).", "rev-vdW-DF2 single point on a slab in our DFT code, with a search for lower electronic states (151 atoms): 484 s on 32 vCPUs (AMD EPYC).", "rev-vdW-DF2 force constants of an adsorbate by finite differences in our DFT code, 5 runs (151 atoms): 1,201 to 1,920 s each on 16 vCPUs (AMD EPYC)."]}